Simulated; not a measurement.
{"formula": "Sr2PdAu3Al4", "space_group": "P-4m2", "property": "optical response and colour of a metal", "method": {"name": "r²SCAN", "program": "dft", "known_error": "In our tests on 21 metals, its reflectance near 633 nm missed the measured one by 4 percentage points in the median, but by 19 to 28 in copper, TiN and AuAl₂, and in an earlier test by 38 in VN."}, "notes": ["The spectrum is that of independent particles, without local fields or spin–orbit coupling. The free electrons' damping isn't calculated, but taken as 0.1 eV. The transitions between bands are smeared by 0.1 eV, and their lifetimes, which would smooth peaks and dips, are left out.", "A reflectance is a flat surface's at normal incidence, and the colour is that of its mirror reflection in daylight. They and ε are means over polarisations. The film is free-standing and has that mean ε, and the sunlight is AM1.5G. The sphere is far smaller than the wavelength, and a value for a range is a mean over photon energy.", "r²SCAN puts the filled d bands of Au too high, so any transitions from them begin too low, in a true metal by some tenths of an eV.", "The lowest plasmon is taken as the first energy at which ε₁ rises through zero with an ε₂ under 2, or under 5 if that zero is sharp. The strongest peak of energy loss can lie far higher. Over 8 eV ε₁ often grazes zero, so the plasmon can be many eV wide, and another zero could have counted. Its energy hasn't been tested against measurement."], "structure": {"cell": {"a": 4.484, "c": 10.405}, "sites": [["Sr", "2g", 0, 0.5, 0.2461], ["Pd", "1a", 0, 0, 0], ["Au", "1b", 0.5, 0.5, 0], ["Au", "2g", 0, 0.5, 0.632], ["Al", "1c", 0.5, 0.5, 0.5], ["Al", "1d", 0, 0, 0.5], ["Al", "2g", 0, 0.5, 0.8826]], "relaxed_in": "r²SCAN", "starting_structure": "a calculated one from the Alexandria database"}, "values": {"unscreened_plasma_energy_of_free_electrons_eV": 4.76, "least_unscreened_plasma_energy_over_polarisations_eV": 3.59, "polarisation_of_plasmon_and_onset": "across c", "lowest_plasmon_eV": 10.13, "interband_onset_eV": null, "reflectance_percent": {"450 nm": 63, "550 nm": 66, "633 nm": 65, "650 nm": 65}, "permittivity_at_633_nm": {"ε1": -9.8, "ε2": 15}, "interband_ε2": {"0.5 eV": 71, "0.75 eV": 63, "1 eV": 46, "1.25 eV": 25, "1.5 eV": 18, "2 eV": 15, "3 eV": 6.2, "5 eV": 5.2}, "plasmonic_quality_−ε1/ε2_at_633_nm": 0.64, "colour_CIELAB": {"L*": 85, "a*": -2, "b*": 2, "C*": 3}, "sunlight_absorbed_by_an_opaque_piece_percent": 30, "daylight_through_a_10_nm_film_percent": 29, "width_of_hyperbolic_range_eV": 0.0, "absorption_of_a_small_sphere_in_water_um2_per_um3": {"400 to 700 nm": 25, "700 to 1350 nm": 4.7}, "mean_interband_ε2_from_800_to_2500_nm": 43}, "ground_state": {"method": "r²SCAN", "program": "dft", "energy_above_hull_meV_per_atom": 16, "magnetic_order": "none"}, "notes_on_the_results": {"notes": ["The free electrons' plasma energy is 4.76 eV (5.2 across c and 3.6 along c). The plasmon is given for light polarised across c, where the crystal conducts best. That polarisation's ε₁ first rises through zero at 8.71 eV, but with an ε₂ of 2.0 that is too damped to count as a plasmon. With such a loss a zero counts only if its width is under a fifth of its energy, and this one's width is 4.47 eV. The lowest zero that is sharp, or has little loss, is the plasmon at 10.13 eV. By axis, the lowest plasmons are: none under 8 eV across c and 3.61 eV (a zero at 0.54 eV is too damped) along c.", "Up to 8 eV, the mean ε₂ of the transitions between bands has a local peak of 5.6 at 5.3 eV. For light polarised across c, the ε₂ of the transitions between bands is already over 1 at 0.3 eV, the lowest energy that is looked at, so no onset is given. A clear window, in which it stays under 1 just above the plasmon, is looked for only where the plasmon lies under 5 eV.", "At 633 nm, by axis, ε is −6.7 + 17i across c and −16 + 12i along c. Depending on the polarisation, it reflects 60% across c and 76% along c, a contrast of 16 points.", "Between 0.5 and 5 eV, a small sphere of it in water absorbs with its most prominent peak at 3.53 eV, where its cross-section for each volume is 82 μm² per μm³ and ε is −3.8 + 4.2i for the polarisation that absorbs most. The sphere's plasmon needs ε₁ near −3.5 and a small ε₂.", "From 3.61 eV to 5.23 eV, ε₁ is negative for one polarisation and positive for another, and that is the widest of several such stretches. But to count as hyperbolic it has to be larger in size than ε₂ in both, and no such range is 0.05 eV wide. Within that stretch it comes nearest at 4.08 eV, where ε is −1.0 + 3.9i across c and 1.2 + 4.7i along c."]}, "run_times": {"this_property": ["r²SCAN single point with independent-particle optics (10 atoms, 294 k-points, 147-point k-mesh for the optics, 132 bands, k·p interpolation between the k-points): 1.7 min on 4 vCPUs (AMD EPYC)."]}}